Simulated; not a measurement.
{"formula": "C4H10SeSn", "space_group": "P2_1/c", "property": "electric field gradients and quadrupole couplings", "method": {"name": "r²SCAN+rVV10", "program": "dft", "known_error": "In our tests on 74 crystals, 83 quadrupole couplings of various elements lay typically 10% from the measured ones, and within 25% four times in five, though small ones can be far off."}, "notes": ["The gradients are for atoms at rest. Vzz is the tensor's principal value of largest size. A coupling is the size of eQVzz/h, for the isotope's tabulated quadrupole moment Q (Stone, IAEA, INDC(NDS)-0833, 2021). A site's number counts its element's sites in the structure's order.", "Spin–orbit coupling is left out, which can move the gradients at and beside Sn. In our tests it moved some heavy elements' by next to nothing, and Bi's in Bi₂Se₃ by over half.", "Our tests had no ²H. Where water or a CH₃, NH₃ or NH₄ group turns, a measured coupling is an average, and can be far smaller.", "The remaining notes are on the crystal's structure and ground state.", "In a crystal of molecules, the gap in r²SCAN+rVV10 was typically 35 to 45% narrower than by G₀W₀ in our tests."], "caution": "Some of these results are doubtful; see the notes after them.", "values": {"sites": {"Sn": {"Vzz_1e21_V_per_m2": 6.41, "asymmetry": 0.84}, "C1": {"Vzz_1e21_V_per_m2": 2.68, "asymmetry": 0.11}, "C2": {"Vzz_1e21_V_per_m2": -0.102, "asymmetry": 0.68}, "C3": {"Vzz_1e21_V_per_m2": 2.68, "asymmetry": 0.23}, "C4": {"Vzz_1e21_V_per_m2": 0.11, "asymmetry": 0.19}, "H1": {"Vzz_1e21_V_per_m2": 2.85, "asymmetry": 0.04, "Vzz_axis": "towards a neighbouring C", "isotope": "2H", "quadrupole_coupling_size_MHz": 0.197, "highest_NQR_line_MHz": 0.15}, "H2": {"Vzz_1e21_V_per_m2": 2.76, "asymmetry": 0.06, "Vzz_axis": "towards a neighbouring C", "isotope": "2H", "quadrupole_coupling_size_MHz": 0.191, "highest_NQR_line_MHz": 0.146}, "H3": {"Vzz_1e21_V_per_m2": 2.89, "asymmetry": 0.03, "Vzz_axis": "towards a neighbouring C", "isotope": "2H", "quadrupole_coupling_size_MHz": 0.199, "highest_NQR_line_MHz": 0.151}, "H4": {"Vzz_1e21_V_per_m2": 2.92, "asymmetry": 0.03, "Vzz_axis": "towards a neighbouring C", "isotope": "2H", "quadrupole_coupling_size_MHz": 0.202, "highest_NQR_line_MHz": 0.153}, "H5": {"Vzz_1e21_V_per_m2": 2.89, "asymmetry": 0.03, "Vzz_axis": "towards a neighbouring C", "isotope": "2H", "quadrupole_coupling_size_MHz": 0.2, "highest_NQR_line_MHz": 0.152}, "H6": {"Vzz_1e21_V_per_m2": 2.84, "asymmetry": 0.04, "Vzz_axis": "towards a neighbouring C", "isotope": "2H", "quadrupole_coupling_size_MHz": 0.196, "highest_NQR_line_MHz": 0.149}, "H7": {"Vzz_1e21_V_per_m2": 2.9, "asymmetry": 0.03, "Vzz_axis": "towards a neighbouring C", "isotope": "2H", "quadrupole_coupling_size_MHz": 0.2, "highest_NQR_line_MHz": 0.152}, "H8": {"Vzz_1e21_V_per_m2": 2.83, "asymmetry": 0.05, "Vzz_axis": "towards a neighbouring C", "isotope": "2H", "quadrupole_coupling_size_MHz": 0.196, "highest_NQR_line_MHz": 0.149}, "H9": {"Vzz_1e21_V_per_m2": 2.89, "asymmetry": 0.03, "Vzz_axis": "towards a neighbouring C", "isotope": "2H", "quadrupole_coupling_size_MHz": 0.2, "highest_NQR_line_MHz": 0.152}, "H10": {"Vzz_1e21_V_per_m2": 2.91, "asymmetry": 0.03, "Vzz_axis": "towards a neighbouring C", "isotope": "2H", "quadrupole_coupling_size_MHz": 0.201, "highest_NQR_line_MHz": 0.152}, "Se": {"Vzz_1e21_V_per_m2": -59.1, "asymmetry": 0.5}}}, "structure": {"cell": {"a": 9.046, "b": 11.077, "c": 6.801, "beta": 83.99}, "sites": [["Sn", "4e", 0.236, 0.0219, 0.1798], ["C", "4e", 0.0045, 0.0748, 0.2198], ["C", "4e", 0.2759, 0.6532, 0.8003], ["C", "4e", 0.2925, 0.0091, 0.8584], ["C", "4e", 0.3705, 0.1617, 0.2904], ["H", "4e", -0.0133, 0.1473, 0.328], ["H", "4e", 0.0223, 0.6082, 0.4237], ["H", "4e", 0.1711, 0.7019, 0.83], ["H", "4e", 0.3262, 0.6428, 0.9381], ["H", "4e", 0.2965, 0.2285, 0.3661], ["H", "4e", 0.3237, 0.583, 0.315], ["H", "4e", 0.3498, 0.7049, 0.6949], ["H", "4e", 0.386, 0.0687, 0.8119], ["H", "4e", 0.4403, 0.2051, 0.1702], ["H", "4e", 0.4403, 0.123, 0.3957], ["Se", "4e", 0.131, 0.0585, 0.7049]], "relaxed_in": "r²SCAN+rVV10", "starting_structure": "a measured one from the Crystallography Open Database"}, "ground_state": {"method": "r²SCAN+rVV10", "program": "dft", "energy_above_hull_meV_per_atom": 240, "magnetic_order": "none"}, "notes_on_the_results": {"notes": ["Where the asymmetry is near 1, Vzz's sign and axis say little.", "The remaining notes are on the crystal's structure and ground state.", "Its volume ends 5% smaller than in the measured structure from which it began. The calculation leaves out thermal and zero-point expansion."]}, "run_times": {"this_property": ["r²SCAN+rVV10 single point with electric field gradients (64 atoms, 60 k-points): 17 s on 16 vCPUs (AMD EPYC)."]}}